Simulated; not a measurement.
{"about": "The threshold displacement energy is the least kinetic energy that one atom of a crystal has to be given for a defect to be left behind. It decides which ions and electrons damage the crystal in plasma etching, ion implantation and electron microscopy, and it depends strongly on the direction of the kick.", "case": "N, bonded to 4 B, in BN (zinc blende structure), kicked in one direction (random direction 6, along [0.17 −1 0.01], 48° from pointing at a bonded neighbour)", "series": ["Displacing N, bonded to 4 B, in BN (zinc blende structure), as the kick's direction (indexed in cubic axes) changes", "Displacing an atom X, bonded to 4 A, in crystals AX of the zinc blende structure, with the kick's direction fixed (random direction 6, along [0.17 −1 0.01], 48° from pointing at a bonded neighbour), as the crystal changes"], "method": "Born–Oppenheimer molecular dynamics in r²SCAN, in VASP (plane waves to 400 eV, the PAW files B_GW, N_GW_new, the Γ point alone, no spin, and Gaussian smearing of 0.1 eV), in a cell of 184 atoms at the lattice constants of r²SCAN. One atom of the relaxed crystal is given the kick, and our own velocity Verlet integrator moves the atoms on VASP's forces. Friction on the half of the atoms that lie farthest from the kick stands in for the rest of the crystal. A trajectory ends once every atom is back on a site of its own element, though not necessarily its first one, or once the damage has stopped changing. What is left is then relaxed, and counts as damage if an atom is still out of place and the cell lies over 0.5 eV above the perfect one. The kick is raised in strides of 20%, or more while no atom gets far, and the first stride that leaves damage is halved. Where an atom first went over 1.8 bonds and came back, at under two thirds of the threshold, the kicks 9.5% on either side are tried too.", "limits": "The nuclei are classical and start at rest, with no thermal or zero-point motion, which would blur the threshold. The electrons stay in their lowest state without spin, so excited states and doping play no part. The cell as a whole is neutral, though a vacancy and an interstitial in it can take opposite charges. Damage counts as lasting if it's still there at the end, however small the barrier to its healing, so much of it may not survive at room temperature. A stronger kick doesn't always leave more damage, and a narrow window of damage can be missed between the kicks that were tried, or below them.", "tests_of_the_method": "The cell's size, the friction and the rules for ending a trajectory were tested without DFT, on 180 thresholds in eight classical models of Si, diamond, SiC, GaN, CdTe, quartz and MgO, against longer runs in cells of about 4,000 atoms with no friction, and with the damage relaxed in both. Of the thresholds for any damage, 60% were the same and 86% within 20%, but 8% differed by over a factor of 1.5, and those for a vacancy and an interstitial did about as well. In the same models a search in steps of 9.5% found a lower window of damage in a tenth of the cases, a median 30% lower. The PAW files' errors at short range are from two free atoms' energy in r²SCAN, in VASP at 400 eV, less that with all electrons, in PySCF. Of 24 relaxed vacancy–interstitial pairs that were drawn at random (in Al2O3, AlN, GaAs, Ge, MgO, Si3N4, SiC, SiGe, SiO2), and run for 0.5 ps at about 250 K, 24 lasted. ", "lab_check": "In tetrahedral semiconductors this method passed its check against measurements. It sets r²SCAN's least threshold for a vacancy and an interstitial, over 10 to 16 directions, against one study's least threshold for each atom, as measured by irradiation with electrons: Si in Si, 10.4 against 12.9 eV (−19%, Loferski and Rappaport, Phys. Rev. 111, 432 (1958)); Ge in Ge, 9.52 against 14.5 eV (−34%, Loferski and Rappaport, Phys. Rev. 111, 432 (1958)); C in diamond, 31.1 against 35 eV (−11%, Phys. Rev. B 14, 3690 (1976)); C in SiC (3C), 18 against 21 eV (−14%, Limoge, C. R. Physique 9, 370 (2008)); As in GaAs, 10.4 against 10 eV (+4%, Barry et al., IEEE Trans. Nucl. Sci. 37, 1726 (1990)); P in InP, 10.4 against 8 eV (+30%, Massarani and Bourgoin, Phys. Rev. B 34, 2470 (1986)); Ga in GaN, 23.7 against 19 eV (+25%, IEEE Trans. Nucl. Sci. (2002)). The median error is 19%, against a pass mark of 25%. Of the 13 pairs whose measured values differ by a factor of 1.5 or more, 11 are in the right order, against a mark of 80%, and the error in their log ratios is 32% of those ratios' size, against a mark of 50%. Our rule for an empty site was changed after InP's first results had been seen. That is 7 of the 14 atoms that were planned, and the rest were left out for their cost and their little use in chips. Indium in InP wasn't among them, as its two measurements disagree (3 to 4 eV, and 6.7), but our 10.4 eV is at least 55% over both, and with 6.7 the pairs' order would just miss its mark. Our damage may be among any element and has to last only a picosecond or less, whereas a measurement is put down to one element, and sees only defects that last far longer.", "crystal_in_r²SCAN": {"name": "BN (zinc blende structure)", "axes_in_which_directions_are_indexed_Å": {"a": [3.609, 0.0, 0.0], "b": [0.0, 3.609, 0.0], "c": [0.0, 0.0, 3.609]}, "volume_per_atom_Å³": 5.88, "masses_Da": {"B": 10.81, "N": 14.01}, "shortest_distance_between_the_supercell's_images_Å": 11.1, "the_struck_atom's_bonds_Å": {"B": [1.56, 1.56, 1.56, 1.56]}, "the_struck_atom's_Bader_charge": -2.19, "mean_Bader_charges": {"B": 2.19, "N": -2.19}}, "direction": {"name": "random direction 6, along [0.17 −1 0.01], 48° from pointing at a bonded neighbour", "unit_vector": [0.166, -0.986, 0.014], "atoms_near_its_line": [{"element": "B", "ahead_Å": 0.73, "aside_Å": 1.38}, {"element": "B", "ahead_Å": 1.05, "aside_Å": 1.16}, {"element": "N", "ahead_Å": 2.08, "aside_Å": 1.48}, {"element": "B", "ahead_Å": 2.81, "aside_Å": 1.04}, {"element": "N", "ahead_Å": 3.56, "aside_Å": 0.6}, {"element": "B", "ahead_Å": 4.61, "aside_Å": 0.85}]}, "threshold_displacement_energy_in_r²SCAN": {"for_any_lasting_damage": {"eV": 28.4, "between_eV": [27.1, 29.7]}, "for_a_vacancy_and_an_interstitial": {"eV": 28.4, "between_eV": [27.1, 29.7]}, "about": "Each is the middle of the two kicks that it lies between. The second needs an empty site: one that is left over when as many sites as possible are each given an atom of their own, within 0.8 of their shortest bond, or 0.65 for an atom of another element that has a nearer site. The second is usually sought up to three times the first, or 153 eV. The first also counts switched bonds and swapped atoms, if they cost over 0.5 eV. Either counts damage among any of the crystal's elements, and not only the struck one."}, "kicks_tried_in_r²SCAN": [{"kick_eV": 11.9, "outcome": "no damage: the crystal healed", "farthest_move_of_the_struck_atom_Å": 0.94, "most_kinetic_energy_of_another_atom_eV": 1.0, "fs": 43, "steps": 30, "drift_in_energy_as_percent_of_the_kick": 0.1}, {"kick_eV": 17.2, "outcome": "no damage: the crystal healed", "farthest_move_of_the_struck_atom_Å": 1.23, "most_kinetic_energy_of_another_atom_eV": 1.1, "fs": 50, "steps": 37, "drift_in_energy_as_percent_of_the_kick": -0.3}, {"kick_eV": 20.6, "outcome": "no damage: the crystal healed", "farthest_move_of_the_struck_atom_Å": 1.44, "most_kinetic_energy_of_another_atom_eV": 2.4, "fs": 58, "steps": 41, "drift_in_energy_as_percent_of_the_kick": -0.3}, {"kick_eV": 24.8, "outcome": "no damage: the crystal healed", "farthest_move_of_the_struck_atom_Å": 1.82, "most_kinetic_energy_of_another_atom_eV": 2.0, "fs": 84, "steps": 61, "drift_in_energy_as_percent_of_the_kick": -0.2}, {"kick_eV": 27.1, "outcome": "no damage: the crystal healed", "farthest_move_of_the_struck_atom_Å": 2.0, "most_kinetic_energy_of_another_atom_eV": 1.6, "fs": 89, "steps": 67, "drift_in_energy_as_percent_of_the_kick": -0.2}, {"kick_eV": 29.7, "outcome": "damage (empty sites: 1 N; atoms between sites or sharing one: 2 N)", "farthest_move_of_the_struck_atom_Å": 3.16, "most_kinetic_energy_of_another_atom_eV": 1.1, "stored_energy_eV": 15.42, "fs": 165, "steps": 80, "drift_in_energy_as_percent_of_the_kick": -0.4}], "course_of_the_weakest_damaging_kick_in_r²SCAN": {"kick_eV": 29.7, "columns": ["fs", "the struck atom's distance from its site, Å", "its kinetic energy, eV", "the cell's potential energy, eV"], "rows": [[2.78, 0.55, 24.51, 5.14], [3.92, 0.75, 20.8, 8.61], [5.13, 0.94, 17.15, 11.76], [7.86, 1.31, 11.04, 16.52], [12.18, 1.77, 5.68, 20.72], [18.11, 2.14, 1.59, 23.2], [26.17, 2.34, 0.29, 25.92], [40.4, 2.57, 0.58, 24.76], [58.54, 2.83, 0.28, 21.12], [88.59, 3.06, 0.12, 21.21], [130.35, 3.03, 0.31, 20.87]], "highest_potential_energy": {"eV": 25.92, "as_percent_of_the_kick": 87, "fs": 26.2, "the_struck_atom's_distance_from_its_site_Å": 2.34}, "most_kinetic_energy_of_another_atom": {"element": "N", "eV": 1.06, "fs": 53.8}, "closest_approaches_Å": {"B–B": 2.16, "B–N": 1.22, "N–N": 1.2}, "error_of_the_PAW_files_for_two_free_atoms_that_close_as_percent_of_the_kick": {"B–N": 0.0, "N–N": 0.3}}, "what_it_leaves_in_r²SCAN": {"kick_eV": 29.7, "the_struck_atom_ends": "sharing a site of N with an atom of N, 3.0 Å from its start", "empty_sites": [{"element": "N", "from_the_struck_atom's_site_Å": 0.0}], "atoms_out_of_place": 2, "those_atoms": [{"atom": "the struck N (number 1)", "moved_Å": 2.96, "nearest_site": "N", "from_that_site_Å": 0.65, "from_the_nearest_empty_site_or_its_periodic_image_Å": 2.96, "shares_that_site_with_number": 17, "neighbours_Å": [["N", 1.31], ["B", 1.38], ["B", 1.39]]}, {"atom": "another N (number 17)", "moved_Å": 0.66, "nearest_site": "N", "from_that_site_Å": 0.66, "from_the_nearest_empty_site_or_its_periodic_image_Å": 4.27, "shares_that_site_with_number": 1, "neighbours_Å": [["N", 1.31], ["B", 1.39], ["B", 1.39]]}], "atoms_that_took_a_like_atom's_site": 0, "stored_energy_eV": 15.42, "stored_as_percent_of_the_kick": 52}, "energies_by_method": {"about": "Single points in VASP, without spin, on the r²SCAN structures from the kick of 29.7 eV, each less the perfect cell's energy in the same method. They show how far the methods agree on the energies behind the threshold, and aren't thresholds themselves.", "potential_energy_of_its_highest_frame": {"r²SCAN": {"eV": 25.92}, "PBEsol": {"eV": 24.66, "percent_over_r²SCAN": -4.9}, "RPBE": {"eV": 25.23, "percent_over_r²SCAN": -2.7}, "HSE06": {"eV": 26.18, "percent_over_r²SCAN": 1.0}, "with_other_settings": {"r²SCAN on four k-points": {"eV": 25.9, "percent_over_r²SCAN": -0.1}}, "the_methods_agree_on_its_sign": true}, "energy_stored_in_the_relaxed_damage": {"r²SCAN": {"eV": 15.42}, "PBEsol": {"eV": 14.82, "percent_over_r²SCAN": -3.9}, "RPBE": {"eV": 15.24, "percent_over_r²SCAN": -1.1}, "HSE06": {"eV": 15.37, "percent_over_r²SCAN": -0.3}, "with_other_settings": {"r²SCAN on four k-points": {"eV": 15.42, "percent_over_r²SCAN": 0.0}}, "the_methods_agree_on_its_sign": true}, "spin": "In r²SCAN, a start from parallel moments on the atoms around the damage finds no lower state with spin."}, "projectiles_from_r²SCAN's_threshold_for_any_damage": {"about": "The least energy with which each could hand a free atom of this element 28.4 eV, in one head-on collision. These aren't a real ion's thresholds: it loses energy on its way in and pushes on several atoms at once, but in a compound can hand on more by way of another element's atom.", "ions_eV": {"H": 113.0, "He": 41.1, "B": 28.9, "F": 29.1, "Ar": 36.9, "As": 53.5, "Xe": 81.5}, "electron_keV": 157.0}, "structures": {"about": "Lengths are in Å, positions are Cartesian, and atoms are counted from 0.", "primitive_cell": {"symbols": ["B", "N"], "cell": [[0.0, 1.8044, 1.8044], [1.8044, 0.0, 1.8044], [1.8044, 1.8044, 0.0]], "positions": [[0.0, 0.0, 0.0], [0.9022, 0.9022, 0.9022]]}, "struck_atom_of_the_primitive_cell": 1, "supercell_in_primitive_vectors": [[5, -2, -3], [3, 3, -2], [4, -2, 2]], "struck_atom_of_the_supercell": {"number": 1, "starts_at": [0.902, 0.902, 0.902]}, "supercell_after_the_kick_of_29.7_eV": {"symbols": ["B", "N", "B", "N", "B", "N", "B", "N", "B", "N", "B", "N", "B", "N", "B", "N", "B", "N", "B", "N", "B", "N", "B", "N", "B", "N", "B", "N", "B", "N", "B", "N", "B", "N", "B", "N", "B", "N", "B", "N", "B", "N", "B", "N", "B", "N", "B", "N", "B", "N", "B", "N", "B", "N", "B", "N", "B", "N", "B", "N", "B", "N", "B", "N", "B", "N", "B", "N", "B", "N", "B", "N", "B", "N", "B", "N", "B", "N", "B", "N", "B", "N", "B", "N", "B", "N", "B", "N", "B", "N", "B", "N", "B", "N", "B", "N", "B", "N", "B", "N", "B", "N", "B", "N", "B", "N", "B", "N", "B", "N", "B", "N", "B", "N", "B", "N", "B", "N", "B", "N", "B", "N", "B", "N", "B", "N", "B", "N", "B", "N", "B", "N", "B", "N", "B", "N", "B", "N", "B", "N", "B", "N", "B", "N", "B", "N", "B", "N", "B", "N", "B", "N", "B", "N", "B", "N", "B", "N", "B", "N", "B", "N", "B", "N", "B", "N", "B", "N", "B", "N", "B", "N", "B", "N", "B", "N", "B", "N", "B", "N", "B", "N", "B", "N"], "cell": [[-9.0221, 3.6089, 5.4133], [1.8044, 1.8044, 10.8266], [0.0, 10.8266, 3.6089]], "positions": [[-0.09, 0.0, -0.08], [0.9, -2.06, 0.91], [-0.05, 1.85, 1.85], [0.9, 2.69, 2.69], [0.0, 5.36, 1.76], [0.89, 6.2, 2.63], [-1.83, 1.82, 3.62], [-0.91, 2.71, 4.52], [-0.02, 3.6, 3.61], [0.9, 4.48, 4.51], [0.0, 1.82, 5.43], [0.9, 2.71, 6.33], [-3.63, 3.6, 3.61], [-2.73, 4.48, 4.51], [-1.84, 5.36, 3.61], [-0.98, 6.2, 4.5], [-0.02, 7.0, 3.58], [0.9, 7.46, 4.5], [-1.82, 3.6, 5.42], [-0.92, 4.48, 6.33], [-0.02, 5.36, 5.43], [0.91, 6.2, 6.39], [-0.01, 3.6, 7.23], [0.9, 4.49, 8.15], [-5.37, 3.67, 5.42], [-4.48, 4.54, 6.32], [-3.59, 5.43, 5.42], [-2.69, 6.33, 6.31], [-1.77, 7.22, 5.39], [-0.86, 8.15, 6.28], [-0.02, 9.25, 5.44], [0.9, 10.07, 6.38], [-3.61, 3.61, 7.22], [-2.7, 4.51, 8.12], [-1.8, 5.41, 7.22], [-0.9, 6.32, 8.11], [0.02, 7.21, 7.19], [0.91, 8.13, 8.11], [-1.81, 3.61, 9.03], [-0.91, 4.51, 9.92], [0.0, 5.41, 9.02], [0.9, 6.31, 9.92], [-0.02, 3.62, 10.83], [0.91, 4.49, 11.72], [-7.16, 5.47, 5.36], [-6.32, 6.3, 6.31], [-5.4, 7.23, 5.4], [-4.5, 8.12, 6.31], [-3.6, 9.03, 5.41], [-2.71, 9.94, 6.31], [-1.85, 10.89, 5.41], [-0.91, 11.76, 6.32], [-7.14, 3.62, 7.3], [-6.31, 4.55, 8.13], [-5.39, 5.43, 7.22], [-4.5, 6.32, 8.12], [-3.59, 7.22, 7.21], [-2.69, 8.13, 8.11], [-1.79, 9.03, 7.2], [-0.9, 9.94, 8.12], [0.0, 10.89, 7.26], [0.9, 11.77, 8.15], [-5.4, 3.61, 9.04], [-4.51, 4.51, 9.93], [-3.6, 5.41, 9.02], [-2.7, 6.31, 9.92], [-1.8, 7.22, 9.01], [-0.9, 8.12, 9.92], [0.0, 9.03, 9.02], [0.9, 9.93, 9.93], [-3.61, 3.61, 10.83], [-2.72, 4.52, 11.73], [-1.81, 5.41, 10.82], [-0.9, 6.31, 11.72], [0.0, 7.22, 10.82], [0.9, 8.11, 11.72], [-1.83, 3.62, 12.64], [-0.92, 4.51, 13.53], [-0.02, 5.41, 12.63], [0.89, 6.28, 13.52], [-7.22, 7.2, 7.2], [-6.3, 8.08, 8.1], [-5.41, 9.02, 7.21], [-4.52, 9.92, 8.12], [-3.62, 10.83, 7.22], [-2.72, 11.73, 8.12], [-7.22, 5.43, 9.04], [-6.31, 6.32, 9.93], [-5.4, 7.21, 9.02], [-4.48, 8.09, 9.92], [-3.6, 9.02, 9.02], [-2.71, 9.93, 9.92], [-1.81, 10.83, 9.02], [-0.91, 11.73, 9.93], [-5.41, 5.41, 10.83], [-4.51, 6.31, 11.73], [-3.59, 7.21, 10.82], [-2.7, 8.12, 11.72], [-1.8, 9.02, 10.82], [-0.9, 9.92, 11.73], [0.0, 10.83, 10.83], [0.9, 11.73, 11.74], [-3.62, 5.42, 12.63], [-2.71, 6.32, 13.53], [-1.81, 7.22, 12.63], [-0.9, 8.11, 13.53], [0.01, 9.02, 12.64], [0.93, 9.91, 13.56], [-7.24, 10.82, 7.24], [-6.36, 11.75, 8.16], [-5.44, 12.63, 7.24], [-4.52, 13.54, 8.13], [-7.2, 8.97, 9.0], [-6.24, 9.81, 9.93], [-5.44, 10.82, 9.04], [-4.53, 11.73, 9.93], [-3.63, 12.63, 9.03], [-2.72, 13.52, 9.93], [-7.21, 7.21, 10.83], [-6.3, 8.1, 11.73], [-5.37, 8.97, 10.82], [-4.5, 9.92, 11.73], [-3.62, 10.82, 10.83], [-2.71, 11.73, 11.73], [-1.81, 12.63, 10.83], [-0.91, 13.53, 11.74], [-7.22, 5.42, 12.63], [-6.31, 6.34, 13.51], [-5.41, 7.22, 12.62], [-4.5, 8.13, 13.53], [-3.6, 9.03, 12.63], [-2.7, 9.93, 13.53], [-1.8, 10.83, 12.63], [-0.9, 11.73, 13.53], [-0.02, 12.62, 12.62], [0.89, 13.56, 13.53], [-5.42, 5.47, 14.4], [-4.51, 6.35, 15.34], [-3.59, 7.24, 14.42], [-2.69, 8.13, 15.34], [-1.79, 9.03, 14.43], [-0.89, 9.93, 15.34], [0.02, 10.83, 14.45], [0.84, 11.86, 15.35], [-7.2, 12.85, 9.01], [-6.26, 13.67, 9.92], [-7.2, 10.6, 10.85], [-6.35, 11.71, 11.7], [-5.43, 12.63, 10.82], [-4.52, 13.53, 11.73], [-7.22, 8.97, 12.66], [-6.31, 9.91, 13.54], [-5.42, 10.82, 12.62], [-4.52, 11.73, 13.53], [-3.61, 12.63, 12.63], [-2.71, 13.53, 13.53], [-7.22, 7.21, 14.43], [-6.31, 8.1, 15.34], [-5.4, 9.03, 14.42], [-4.5, 9.92, 15.33], [-3.61, 10.83, 14.43], [-2.71, 11.73, 15.34], [-1.81, 12.64, 14.44], [-0.94, 13.57, 15.34], [-7.23, 12.63, 12.62], [-6.31, 13.54, 13.53], [-7.22, 10.83, 14.43], [-6.32, 11.73, 15.34], [-5.42, 12.63, 14.44], [-4.52, 13.53, 15.34], [-7.21, 9.01, 16.22], [-6.32, 9.89, 17.11], [-5.41, 10.82, 16.24], [-4.51, 11.73, 17.15], [-3.62, 12.63, 16.25], [-2.73, 13.54, 17.15], [-7.22, 14.44, 14.44], [-6.31, 15.34, 15.34], [-7.22, 12.63, 16.24], [-6.32, 13.54, 17.15], [-5.42, 14.44, 16.25], [-4.52, 15.35, 17.14], [-7.21, 14.43, 18.06], [-6.31, 15.47, 18.89]]}}, "run_times": ["r²SCAN relaxation of the crystal's own cell in VASP (2 atoms): 31 s on 16 vCPUs (AMD EPYC).", "r²SCAN relaxation in VASP (184 atoms): 177 s on 32 vCPUs (Intel Xeon).", "a leg of a r²SCAN trajectory in VASP, 6 runs (184 atoms): 857 to 2,221 s each on 32 vCPUs (AMD EPYC, Intel Xeon).", "r²SCAN relaxation after a trajectory, in VASP (184 atoms): 293 s on 32 vCPUs (AMD EPYC).", "single points in VASP (r²SCAN, PBEsol, RPBE), 3 runs (184 atoms): 93 to 124 s each on 32 vCPUs (AMD EPYC, Intel Xeon).", "single point in VASP (r²SCAN), 4 runs (184 atoms): 85 to 186 s each on 32 vCPUs (AMD EPYC, Intel Xeon).", "single points in VASP (r²SCAN, HSE06), 3 runs (184 atoms): 383 to 481 s each on 32 vCPUs (AMD EPYC, Intel Xeon).", "r²SCAN single point in VASP, with Bader's charges by critic2 (184 atoms): 85 s on 32 vCPUs (AMD EPYC)."]}